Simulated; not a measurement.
{"material": "amorphous In₅₀Ga₂₆Zn₁₅Sn₉ oxide", "family": "amorphous oxide semiconductors", "design": {"base": "In", "second": "Ga", "second_percent": 26, "third": "Zn", "third_percent": 15, "fourth": "Sn", "fourth_percent": 9}, "nominal_atomic_percent": {"Ga": 10.53, "In": 20.24, "O": 59.51, "Sn": 3.64, "Zn": 6.07}, "method": "One cell of this glass, which learned potentials quenched from the melt and DFT then relaxed. One cell's values scatter about the glass's. Springs kept the hot anions from pairing. So fast a quench leaves more disorder than a real glass has, and the composition may really crystallise or unmix. VASP then calculated the cells in r²SCAN+rVV10 at one k-point, without spin. A cell counts as relaxed if no force is over 0.15 eV/Å. A learned potential proposes how the ions follow a strain or a field, and directions in which it slides are pinned. That can leave one cell's modulus a fifth too high. The moduli are Voigt's averages, an upper bound. Neighbours are counted within 1.32 times the cation's usual distance to its three nearest anions, and their means are over the cations. The mean bond length averages each kind of bond's median. The formation energy is from the elements' crystals and molecules, whose runs had their own cutoff and k-meshes, with no correction. The electrons' responses are plain r²SCAN's. ε∞ is from our DFT code, by perturbation theory on a 3×3×3 mesh, with the cells as VASP had relaxed them. The ions' part of κ is VASP's, with Born charges from a finite field at one k-point. The spectrum is VASP's, of independent electrons on a 3×3×3 mesh, with the empty bands raised by HSE06's shift. Tauc's line is fitted where α is 30,000 to 200,000 per cm, and no gap is given where it ends well below the cells' lowest transitions. The index is at 633 nm, from our DFT code's ε∞, with that spectrum's dispersion.", "check_against_measurements": {"summary": "Against measurements on dense films and bulk glasses of oxides and oxynitrides, this method's mean error, and its root-mean-square error in a change, were: density 1% low and 5% (45 cases); Young's modulus 18% low and 21% (29 cases); index 1% high and 3% (34 cases); dielectric constant κ 3% low and 37% (76 cases); Tauc gap 13% low and 23% (31 cases, and 1 with no value). Over amorphous materials of all sorts, they were 1% high and 2% for 50 bond lengths, and 1% high and 13% for 53 coordination numbers. No formation energy or thermal conductivity was compared. Those cases had ε∞ from VASP's finite field at one k-point, so the index and κ with our DFT code's ε∞ haven't been compared with measurements.", "properties": {"density": {"bar": "met", "least_change_taken_as_resolved": "12%"}, "Young's modulus": {"bar": "missed, with an error in a change of 21% (23% among films), against a bar of 11% and 64% for predicting no change", "least_change_taken_as_resolved": "26%"}, "refractive index": {"bar": "missed, with an error in a change of 4.1% among films, against a bar of 3.5% and 19% for predicting no change", "least_change_taken_as_resolved": "7%"}, "dielectric constant κ": {"bar": "missed, with an error in a change of 37% (45% among films), against a bar of 15% and 90% for predicting no change", "least_change_taken_as_resolved": "57%"}, "mean bond length": {"bar": "missed, with an error in a change of 2.7% among films, against a bar of 2% and 22% for predicting no change", "least_change_taken_as_resolved": "4%"}, "mean coordination number": {"bar": "missed, with an error in a change of 13% (15% among films), against a bar of 10% and 69% for predicting no change", "least_change_taken_as_resolved": "17%"}}}, "atoms_in_the_cell": {"Ga": 10, "In": 20, "O": 59, "Sn": 4, "Zn": 6}, "density_g_per_cm3": 6.448, "youngs_modulus_gpa": 98.379, "mean_coordination": 5.3, "mean_bond_length_angstrom": 2.075, "formation_energy_ev_per_atom": -1.8, "static_dielectric_constant": 16.093, "refractive_index": 2.147, "bulk_modulus_gpa": 99.748, "shear_modulus_gpa": 36.829, "electronic_dielectric_constant": 4.353, "hse06_gap_between_levels_at_gamma_ev": 2.299, "failures": [], "structure_from_the_learned_potential": {"cubic_cell_side_angstrom": 10.761, "positions_angstrom": {"Ga": [[5.608, 4.124, 3.599], [3.901, 6.248, 5.748], [3.885, 6.725, 2.834], [1.864, 7.755, 0.735], [4.327, 3.327, 6.303], [3.286, 5.312, 8.54], [1.109, 4.204, 6.378], [0.587, 5.283, 9.855], [0.951, 9.857, 6.536], [8.144, 4.898, 8.633]], "In": [[10.708, 6.282, 2.601], [9.307, 1.719, 6.865], [0.83, 2.504, 1.245], [8.378, 7.466, 10.354], [9.225, 9.018, 4.954], [1.473, 2.051, 8.707], [1.062, 1.647, 4.789], [8.679, 5.067, 5.417], [6.645, 1.785, 1.148], [9.08, 2.676, 3.143], [2.088, 9.021, 3.774], [6.897, 9.708, 2.2], [5.216, 6.643, 0.024], [0.119, 9.899, 9.456], [6.974, 10.021, 8.074], [3.505, 10.551, 0.546], [0.766, 7.066, 6.936], [3.748, 0.54, 6.404], [10.33, 10.2, 1.796], [6.375, 2.164, 8.627]], "O": [[5.038, 2.824, 2.343], [7.474, 1.289, 3.121], [2.773, 1.749, 10.62], [0.534, 2.42, 6.752], [3.659, 7.704, 1.202], [9.511, 5.605, 9.678], [2.013, 6.385, 3.058], [2.153, 5.81, 5.934], [10.373, 5.306, 6.718], [1.654, 6.255, 8.751], [0.805, 6.304, 0.608], [0.85, 8.57, 2.142], [10.582, 8.833, 7.7], [7.56, 5.541, 7.056], [4.643, 9.951, 9.736], [2.126, 0.123, 7.913], [10.227, 0.955, 8.627], [10.238, 0.123, 5.687], [3.742, 5.003, 10.351], [7.475, 9.229, 5.997], [4.157, 5.194, 4.161], [2.477, 3.503, 1.97], [0.887, 3.741, 4.56], [10.304, 4.14, 2.165], [0.016, 1.347, 2.944], [8.838, 6.307, 1.412], [7.311, 8.169, 8.726], [6.79, 7.931, 1.001], [4.502, 4.98, 7.114], [5.437, 5.836, 2.066], [3.851, 8.019, 4.248], [0.536, 3.462, 10.111], [3.228, 2.249, 5.166], [7.372, 4.762, 3.534], [2.443, 8.444, 6.96], [8.515, 2.679, 0.87], [4.363, 7.088, 8.855], [7.279, 1.053, 6.923], [5.617, 2.861, 10.459], [6.908, 5.736, 9.819], [0.473, 8.406, 5.137], [5.797, 3.148, 5.162], [2.019, 9.097, 10.177], [2.769, 10.725, 2.483], [7.331, 0.639, 9.791], [5.38, 0.171, 1.626], [8.285, 3.079, 8.566], [4.604, 2.044, 7.615], [2.346, 3.779, 7.838], [9.077, 6.753, 4.073], [5.437, 7.14, 6.095], [8.814, 9.467, 2.936], [2.124, 10.587, 5.193], [5.197, 0.082, 4.694], [4.951, 9.692, 7.127], [0.093, 0.741, 0.312], [9.615, 9.052, 0.067], [6.461, 8.195, 3.58], [8.797, 2.968, 5.189]], "Sn": [[7.336, 6.622, 2.686], [3.49, 8.927, 8.537], [3.889, 3.297, 0.591], [5.604, 8.907, 5.262]], "Zn": [[2.293, 4.524, 3.614], [6.763, 1.456, 5.009], [6.244, 6.797, 7.821], [9.097, 1.642, 10.031], [4.207, 1.07, 3.273], [9.041, 4.517, 0.633]]}}, "structure_relaxed_by_dft": {"cubic_cell_side_angstrom": 10.736, "positions_angstrom": {"Ga": [[5.597, 4.109, 3.594], [3.879, 6.281, 5.727], [3.885, 6.705, 2.828], [1.859, 7.735, 0.736], [4.3, 3.342, 6.295], [3.287, 5.321, 8.526], [1.099, 4.185, 6.371], [0.591, 5.265, 9.823], [0.951, 9.837, 6.522], [8.125, 4.878, 8.608]], "In": [[10.681, 6.263, 2.596], [9.284, 1.704, 6.852], [0.84, 2.497, 1.248], [8.36, 7.448, 10.334], [9.206, 8.986, 4.941], [1.485, 2.032, 8.694], [1.052, 1.641, 4.768], [8.659, 5.038, 5.403], [6.623, 1.775, 1.114], [9.049, 2.673, 3.126], [2.084, 9.001, 3.765], [6.882, 9.698, 2.188], [5.206, 6.646, 0.027], [0.114, 9.869, 9.439], [6.97, 9.99, 8.065], [3.494, 10.513, 0.558], [0.752, 7.047, 6.908], [3.748, 0.543, 6.373], [10.304, 10.185, 1.798], [6.362, 2.163, 8.594]], "O": [[5.034, 2.819, 2.327], [7.456, 1.27, 3.091], [2.776, 1.747, 10.596], [0.546, 2.393, 6.743], [3.662, 7.715, 1.209], [9.489, 5.598, 9.651], [2.01, 6.376, 3.05], [2.133, 5.787, 5.912], [10.33, 5.281, 6.724], [1.647, 6.259, 8.721], [0.8, 6.279, 0.608], [0.839, 8.549, 2.138], [10.556, 8.801, 7.686], [7.516, 5.49, 7.025], [4.639, 9.924, 9.723], [2.135, 0.102, 7.897], [10.201, 0.928, 8.595], [10.209, 0.117, 5.666], [3.723, 5.013, 10.347], [7.468, 9.213, 5.988], [4.146, 5.184, 4.158], [2.477, 3.506, 1.973], [0.842, 3.735, 4.546], [10.288, 4.128, 2.155], [0.007, 1.338, 2.934], [8.816, 6.297, 1.413], [7.311, 8.134, 8.696], [6.77, 7.922, 0.993], [4.502, 4.997, 7.104], [5.437, 5.811, 2.062], [3.841, 7.996, 4.259], [0.532, 3.44, 10.078], [3.21, 2.264, 5.13], [7.372, 4.739, 3.526], [2.453, 8.402, 6.922], [8.49, 2.68, 0.869], [4.35, 7.083, 8.841], [7.256, 1.043, 6.915], [5.598, 2.869, 10.408], [6.876, 5.715, 9.791], [0.475, 8.373, 5.113], [5.785, 3.137, 5.162], [2.009, 9.073, 10.148], [2.739, 10.711, 2.485], [7.311, 0.646, 9.794], [5.351, 0.175, 1.626], [8.288, 3.055, 8.544], [4.578, 2.035, 7.597], [2.356, 3.769, 7.828], [9.053, 6.745, 4.08], [5.452, 7.122, 6.071], [8.792, 9.441, 2.934], [2.125, 10.568, 5.179], [5.184, 0.089, 4.681], [4.946, 9.671, 7.115], [0.112, 0.742, 0.302], [9.577, 9.041, 0.075], [6.439, 8.183, 3.569], [8.76, 2.932, 5.178]], "Sn": [[7.324, 6.612, 2.69], [3.478, 8.919, 8.512], [3.884, 3.3, 0.588], [5.6, 8.896, 5.256]], "Zn": [[2.286, 4.505, 3.632], [6.767, 1.456, 4.992], [6.217, 6.758, 7.806], [9.099, 1.65, 10.01], [4.182, 1.1, 3.268], [9.029, 4.507, 0.624]]}}, "run_times": ["r²SCAN response to a field in our DFT code, 4 runs (99 to 101 atoms): 27 to 30 s each on one H100."]}